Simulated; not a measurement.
{"formula": "Sr3RuO6", "space_group": "R-3", "property": "magnetic moments under pressure", "method": {"name": "r²SCAN, from cells of slightly less and more volume with the shape and atoms relaxed, at 0 K", "program": "dft", "known_error": "In our tests of r²SCAN on three strongly magnetic metals, the net moment's fall with pressure was within 12% of the measured one in two of them, but three times too small in YFe₂, and in 29 crystals whose d ln m/d ln V was 1 or more, another meta-GGA found no magnetic order in half, and typically differed by a factor of two in the rest."}, "notes": ["The remaining notes are on the crystal's structure and ground state.", "Without a U, r²SCAN can turn an insulating oxide or halide with moments into a metal.", "r²SCAN can give a metal moments that are too large, or that the real one lacks, and can choose the wrong order."], "caution": "The crystal's structure or ground state is in some doubt; see the notes after the results.", "structure": {"cell": {"a": 9.814, "c": 11.336}, "sites": [["Sr", "18f", 0.0414, 0.2696, 0.2021], ["Ru", "3a", 0, 0, 0], ["Ru", "3b", 0, 0, 0.5], ["O", "18f", 0.0256, 0.1755, 0.4061], ["O", "18f", 0.0266, 0.1728, 0.9018]], "relaxed_in": "r²SCAN", "starting_structure": "a calculated one from the Alexandria database"}, "values": {"log_moment_slope_with_log_volume": 0.06, "hydrostatic_bulk_modulus_GPa": 98.9}, "ground_state": {"method": "r²SCAN", "program": "dft", "energy_above_hull_meV_per_atom": 49, "magnetic_order": "ferromagnetic"}, "notes_on_the_results": {"notes": ["With 2% less and more volume (steps of 0.02 in ln V), and the shape and atoms relaxed, in the same magnetic order, the pressure changes by +2.06 and −1.89 GPa, which is a bulk modulus of 98.9 GPa. Each 1% of volume changes a by 0.27% and c by 0.46%.", "The integral of the spin density's size, which is 0.21 μB per atom, changes by −0.12% when squeezed and by +0.13% when stretched, so d ln m/d ln V is 0.06. The net moment doesn't change.", "The remaining notes are on the crystal's structure and ground state.", "The crystal lies 49 meV per atom above another structure of this formula, one built by analogy with a form of Sr₃WO₆, in space group P1.", "The Ru ions lie on a symmetry axis and, by a rough count from the net moment, may have their d level partly filled. Uniform strains that split it led to no clearly lower state, but no run started from a Jahn–Teller distortion that alternates from ion to ion. So r²SCAN could have missed a gap that needs such a distortion, or an order of the orbitals or charges.", "The ground state leaves out spin–orbit coupling, which is strong on Ru, and can change or remove the moments, and with them the order and any gap."]}, "run_times": {"this_property": ["r²SCAN relaxation in a fixed cell, 7 runs (20 atoms, 275 k-points, spin-polarised): from 23 s (1 step) to 70 s (5 steps) on 16 vCPUs (AMD EPYC), summing to 5.4 min."]}}